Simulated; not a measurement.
{"material": "amorphous SiO₂/largely crystalline HfO₂ with an oxide layer of 75% Dy and 25% Nb", "family": "dipole layers between amorphous silica and largely crystalline hafnia", "design": {"dopant": "Dy", "codopant": "Nb", "share": 25}, "added_cations_1e14_per_cm2": {"Dy": 5.44, "Nb": 1.81}, "method": "Learned potentials made this structure. NEP89 quenched the two films, and PET-MAD relaxed them, and then, with every mass set to 25 u, melted the middle of the stack at 5000 K, held it at 3200 K for 4.5 ps, cooled it to 1400 K in 9 ps and then to 100 K, and relaxed it. r²SCAN in our DFT code at 500 eV (PAW, Γ point, dipole correction) then relaxed it for up to 12 steps, towards 0.12 eV/Å. Atoms tagged 0 stayed where the potentials put them, and those tagged 2 moved as one body. The undoped stacks' and crystalline oxides' values were calculated beforehand in our DFT code, with the same PAW files. A threshold shift is the vacuum step of a blank, which is the same stack with a layer of HfO₂, less this stack's. The learned potential is poor for open 4f shells, so it melted Y in place of Dy, and only the DFT relaxation tells the two apart. There Dy is trivalent, with its 4f electrons held in the core, so their levels are left out of the gap.", "check_against_measurements": "This method missed its check: for six elements, differences between mean shifts were 0.32 V off, where 0.25 was allowed and predicting no change gives 0.44. That supports a large change's direction, and not its size. The other quantities are unchecked. Measured with Dy alone, in other stacks: about −0.25 V from a 1 nm cap, of which an unknown share reached the interface (Van Elshocht et al., Journal of Vacuum Science and Technology B 27, 209, 2009). No measured shift was compared for Nb.", "limits": "There is no silicon channel, gate metal or fixed charge, and the layer was put at the interface by hand. The potentials have no explicit long-range electrostatics. PET-MAD's energies favour large dipoles more than r²SCAN's do, so it probably exaggerates differences between layers. The slab's free faces can set its gap. The melt's height is fixed by an assumed volume for each oxide, which the added thickness mostly repeats.", "note": "This is one small glass. Its step scatters from glass to glass by 0.6 to 1.2 V, depending on the layer, so only the mean of many is a prediction. A state's shares are as our DFT code divides it among the atoms, and another division would give other shares.", "caution": "Some of these results are doubtful; see the notes after them.", "zero_of_the_shifts": "The blank only adds HfO₂ to HfO₂, which should shift nothing, yet its vacuum step lies 0.26 ± 0.05 V from that of the stack with no layer, for an unknown cause. So the zero of these shifts is unsure by about that much, and those from the blank were mostly more negative than the measured ones.", "threshold_shift_of_all_cells_V": {"mean": -0.32, "standard_error": 0.066, "cells": 128, "mean_from_the_stack_with_no_layer": -0.056}, "r2SCAN": {"vacuum_step_hafnia_less_silica_eV": -1.554, "slab_gap_eV": 3.762, "highest_filled_state_shares": {"O": 0.95, "Si": 0.03, "Hf": 0.0, "Dy": 0.01, "Nb": 0.01}, "lowest_empty_state_shares": {"O": 0.32, "Si": 0.0, "Hf": 0.05, "Dy": 0.03, "Nb": 0.6}, "threshold_shift_V": 0.67, "largest_force_left_eV_per_angstrom": 0.301, "dopants": {"Dy": {"effective_coordination_number": 5.69, "oxygen_bond_angstrom": 2.292, "share_of_its_oxygens_on_Si": 0.22, "share_of_its_oxygens_on_Hf": 0.72}, "Nb": {"effective_coordination_number": 4.97, "oxygen_bond_angstrom": 1.955, "share_of_its_oxygens_on_Si": 0.18, "share_of_its_oxygens_on_Hf": 0.64}}, "Si_O_Si_bridges": 45, "oxygens_on_one_Si": 6, "O_O_bonds": 0}, "structure_from_the_learned_potentials": {"cell_angstrom": [10.5, 10.5, 29.0], "elements": "O Si O O O O Si O O O Si O O Si O O Si Si Si O O Si O O O Si Si O Si O O O Si O O Si Si O O Si O Si O Si O O O O Si Si O O Si O O Si O O Si O O O O O O O Si O O O Si O O O Hf O O O O O Hf O O Hf O O Hf O O O Hf O O O Hf O O O Hf O Hf O O O O O O O O O O O Hf O O Hf Hf Hf O O Hf O O Hf Hf Hf Hf Hf Hf Hf O O O Hf Hf Hf O O O O O O Hf O O Dy O O O O Dy O O O Dy O O Nb O Dy O O Nb Dy Dy O", "tags": "0100100010110011011101001011001101001001100010000001001000010111011011111122122211121122122121122121112221121222221121222221212221111111211112121111111111111111111111", "positions_angstrom": [[7.891, 5.193, 6.222], [9.252, 2.013, 10.488], [6.822, 0.282, 7.952], [1.609, 0.13, 7.902], [2.12, 1.628, 10.058], [0.536, 1.276, 5.78], [8.693, 3.921, 6.886], [8.406, 7.182, 7.923], [2.086, 9.724, 10.731], [0.491, 7.145, 7.815], [8.836, 4.752, 9.975], [7.811, 1.858, 9.747], [2.058, 3.404, 5.272], [9.74, 7.282, 8.862], [9.636, 6.136, 9.999], [6.792, 9.097, 10.129], [4.563, 2.6, 8.16], [1.98, 7.212, 13.196], [3.342, 4.957, 11.59], [7.343, 4.927, 10.579], [5.439, 8.671, 7.655], [0.68, 8.932, 11.102], [3.94, 5.146, 5.133], [1.858, 6.798, 5.542], [2.964, 5.565, 10.119], [4.308, 0.776, 5.832], [6.064, 5.868, 10.882], [1.268, 7.568, 11.808], [6.03, 9.64, 8.805], [7.02, 7.79, 5.749], [4.449, 8.634, 11.511], [4.459, 1.371, 11.78], [7.302, 1.797, 8.218], [10.216, 8.556, 9.801], [4.41, 7.724, 5.387], [0.564, 7.515, 6.219], [6.092, 8.683, 11.596], [9.622, 7.086, 5.591], [4.414, 2.258, 5.083], [3.41, 2.196, 10.9], [8.92, 1.421, 11.926], [1.221, 1.483, 8.704], [6.127, 2.892, 8.258], [3.434, 6.524, 5.869], [4.969, 5.03, 11.741], [3.928, 3.719, 7.206], [5.436, 10.142, 5.474], [4.317, 1.161, 7.423], [8.194, 6.815, 6.343], [3.628, 3.622, 5.617], [8.135, 2.38, 6.934], [2.666, 5.74, 12.877], [0.884, 2.815, 6.201], [3.536, 6.479, 7.479], [10.227, 1.396, 9.336], [1.424, 10.497, 6.28], [8.848, 4.271, 8.447], [2.868, 0.084, 5.544], [5.616, 8.594, 6.038], [9.619, 3.586, 10.766], [0.703, 9.109, 5.962], [6.563, 7.136, 11.778], [2.809, 3.454, 11.784], [4.612, 10.197, 9.494], [10.112, 3.799, 6.113], [4.159, 2.918, 9.657], [3.763, 6.541, 9.069], [1.507, 2.741, 7.717], [5.342, 6.353, 9.495], [10.429, 9.772, 12.204], [3.55, 9.236, 10.28], [3.197, 8.008, 9.318], [10.166, 8.462, 19.817], [2.741, 8.403, 19.564], [10.019, 0.525, 22.388], [8.272, 9.909, 22.101], [9.941, 0.822, 20.15], [6.52, 9.587, 23.912], [8.27, 7.185, 21.909], [8.267, 1.935, 21.901], [9.919, 4.723, 18.15], [3.838, 3.978, 15.011], [9.818, 4.119, 16.218], [4.769, 8.439, 23.49], [7.969, 8.825, 18.544], [4.616, 3.398, 17.828], [1.268, 8.441, 23.493], [1.268, 4.662, 22.103], [1.565, 0.608, 18.22], [4.768, 9.91, 22.098], [8.268, 3.186, 23.487], [10.434, 3.298, 19.489], [8.269, 4.66, 22.101], [9.938, 5.946, 20.292], [8.411, 7.286, 19.762], [3.02, 1.894, 23.857], [3.023, 7.145, 23.866], [1.029, 2.458, 14.479], [6.519, 5.774, 22.392], [3.113, 0.716, 20.28], [1.527, 1.422, 16.116], [1.917, 3.475, 16.99], [4.766, 4.662, 22.102], [6.516, 7.146, 23.86], [6.518, 1.894, 23.855], [2.99, 5.94, 20.259], [3.568, 1.214, 16.073], [4.765, 7.186, 21.906], [4.841, 0.847, 18.291], [4.766, 1.936, 21.901], [10.015, 1.893, 23.86], [1.268, 9.911, 22.1], [3.018, 0.525, 22.386], [1.265, 7.188, 21.911], [7.967, 1.003, 17.959], [8.545, 2.489, 16.243], [8.27, 8.438, 23.492], [2.977, 4.732, 18.217], [3.017, 9.587, 23.913], [1.265, 1.938, 21.903], [4.767, 3.186, 23.487], [10.02, 9.585, 23.916], [10.016, 7.143, 23.869], [1.164, 7.165, 19.823], [10.018, 5.776, 22.395], [1.302, 1.948, 19.814], [1.267, 3.188, 23.489], [6.52, 0.523, 22.385], [3.017, 5.776, 22.394], [6.492, 10.086, 18.024], [0.62, 8.315, 17.225], [8.394, 6.056, 18.165], [6.586, 0.781, 20.232], [8.139, 2.077, 19.761], [4.613, 7.181, 19.793], [4.756, 2.207, 19.75], [6.518, 4.334, 23.915], [6.513, 6.366, 20.165], [8.278, 1.642, 14.468], [2.907, 3.253, 19.705], [4.626, 5.986, 18.207], [10.018, 4.334, 23.917], [3.329, 9.992, 18.506], [3.017, 4.334, 23.917], [6.416, 9.708, 12.795], [9.897, 10.011, 18.201], [0.938, 6.842, 14.423], [5.458, 1.562, 14.452], [8.304, 3.431, 18.228], [1.256, 10.204, 15.137], [10.208, 0.768, 13.671], [2.518, 6.265, 16.398], [1.164, 5.73, 18.412], [6.052, 9.75, 16.193], [6.493, 4.73, 18.167], [6.624, 3.41, 16.183], [6.417, 3.344, 19.906], [4.82, 2.729, 15.822], [5.134, 8.905, 18.996], [1.599, 4.557, 15.035], [2.953, 8.244, 14.026], [10.063, 1.21, 16.63], [1.88, 7.955, 15.933], [4.47, 9.998, 14.836], [6.675, 1.347, 12.68], [3.303, 9.046, 16.665]]}, "structure_after_r2SCAN": {"cell_angstrom": [10.5, 10.5, 29.0], "elements": "O Si O O O O Si O O O Si O O Si O O Si Si Si O O Si O O O Si Si O Si O O O Si O O Si Si O O Si O Si O Si O O O O Si Si O O Si O O Si O O Si O O O O O O O Si O O O Si O O O Hf O O O O O Hf O O Hf O O Hf O O O Hf O O O Hf O O O Hf O Hf O O O O O O O O O O O Hf O O Hf Hf Hf O O Hf O O Hf Hf Hf Hf Hf Hf Hf O O O Hf Hf Hf O O O O O O Hf O O Dy O O O O Dy O O O Dy O O Nb O Dy O O Nb Dy Dy O", "tags": "0100100010110011011101001011001101001001100010000001001000010111011011111122122211121122122121122121112221121222221121222221212221111111211112121111111111111111111111", "positions_angstrom": [[7.891, 5.193, 6.222], [9.258, 1.976, 10.461], [6.822, 0.282, 7.952], [1.609, 0.13, 7.902], [2.068, 1.573, 10.07], [0.536, 1.276, 5.78], [8.693, 3.921, 6.886], [8.406, 7.182, 7.923], [2.096, 9.663, 10.755], [0.491, 7.145, 7.815], [8.841, 4.729, 9.98], [7.789, 1.871, 9.754], [2.058, 3.404, 5.272], [9.74, 7.282, 8.862], [9.616, 6.132, 10.002], [6.815, 9.055, 10.092], [4.563, 2.6, 8.16], [1.83, 7.045, 13.018], [3.328, 4.844, 11.536], [7.342, 4.846, 10.586], [5.439, 8.671, 7.655], [0.682, 8.842, 11.041], [3.94, 5.146, 5.133], [1.858, 6.798, 5.542], [2.973, 5.436, 10.054], [4.308, 0.776, 5.832], [6.06, 5.785, 10.863], [1.25, 7.402, 11.572], [6.03, 9.64, 8.805], [7.02, 7.79, 5.749], [4.5, 8.642, 11.565], [4.381, 1.18, 11.71], [7.302, 1.797, 8.218], [10.184, 8.589, 9.744], [4.41, 7.724, 5.387], [0.564, 7.515, 6.219], [6.152, 8.612, 11.554], [9.622, 7.086, 5.591], [4.414, 2.258, 5.083], [3.377, 2.089, 10.881], [8.941, 1.263, 11.833], [1.221, 1.483, 8.704], [6.127, 2.892, 8.258], [3.434, 6.524, 5.869], [4.948, 4.977, 11.734], [3.928, 3.719, 7.206], [5.436, 10.142, 5.474], [4.317, 1.161, 7.423], [8.194, 6.815, 6.343], [3.628, 3.622, 5.617], [8.135, 2.38, 6.934], [2.548, 5.586, 12.773], [0.884, 2.815, 6.201], [3.536, 6.479, 7.479], [10.2, 1.411, 9.264], [1.424, 10.497, 6.28], [8.848, 4.271, 8.447], [2.868, 0.084, 5.544], [5.616, 8.594, 6.038], [9.614, 3.55, 10.774], [0.703, 9.109, 5.962], [6.578, 7.06, 11.735], [2.827, 3.342, 11.777], [4.612, 10.157, 9.499], [10.112, 3.799, 6.113], [4.148, 2.831, 9.665], [3.774, 6.467, 9.062], [1.507, 2.741, 7.717], [5.354, 6.266, 9.473], [10.431, 9.537, 12.228], [3.573, 9.195, 10.319], [3.249, 7.93, 9.402], [9.808, 8.184, 19.556], [2.538, 8.139, 19.43], [9.703, 0.206, 21.992], [7.956, 9.59, 21.705], [9.639, 0.494, 19.757], [6.204, 9.268, 23.516], [7.954, 6.867, 21.512], [7.951, 1.617, 21.505], [9.584, 4.478, 17.898], [3.553, 3.666, 14.724], [9.6, 3.848, 15.949], [4.453, 8.121, 23.094], [7.712, 8.573, 18.171], [4.306, 3.124, 17.505], [0.952, 8.123, 23.097], [0.952, 4.344, 21.707], [1.273, 0.345, 17.887], [4.452, 9.591, 21.702], [7.952, 2.868, 23.091], [10.045, 2.966, 19.193], [7.954, 4.342, 21.705], [9.619, 5.658, 19.876], [8.093, 7.024, 19.391], [2.704, 1.576, 23.461], [2.708, 6.827, 23.47], [0.817, 2.074, 14.184], [6.203, 5.456, 21.996], [2.815, 0.428, 19.906], [1.302, 1.211, 15.896], [1.652, 3.091, 16.668], [4.451, 4.343, 21.706], [6.2, 6.828, 23.464], [6.202, 1.576, 23.459], [2.696, 5.633, 19.828], [3.263, 0.85, 15.594], [4.449, 6.868, 21.51], [4.496, 0.557, 17.877], [4.451, 1.617, 21.505], [9.699, 1.574, 23.464], [0.952, 9.592, 21.704], [2.702, 0.206, 21.99], [0.95, 6.87, 21.515], [7.721, 0.758, 17.596], [8.263, 2.266, 15.99], [7.954, 8.12, 23.096], [2.697, 4.535, 17.82], [2.702, 9.269, 23.517], [0.949, 1.619, 21.507], [4.451, 2.868, 23.091], [9.704, 9.267, 23.52], [9.7, 6.825, 23.473], [0.866, 6.956, 19.364], [9.702, 5.458, 21.999], [1.015, 1.7, 19.452], [0.951, 2.87, 23.093], [6.205, 0.205, 21.989], [2.702, 5.458, 21.998], [6.224, 9.834, 17.711], [0.725, 7.984, 17.412], [8.074, 5.814, 17.778], [6.282, 0.47, 19.826], [7.855, 1.796, 19.395], [4.323, 6.899, 19.43], [4.427, 1.914, 19.361], [6.202, 4.016, 23.519], [6.21, 6.042, 19.79], [7.972, 1.567, 14.183], [2.587, 2.968, 19.333], [4.348, 5.748, 17.811], [9.702, 4.015, 23.521], [3.03, 9.642, 18.214], [2.701, 4.016, 23.521], [6.538, 9.626, 12.732], [9.668, 9.708, 17.872], [0.72, 6.704, 14.175], [5.302, 1.308, 14.227], [7.987, 3.195, 17.915], [0.868, 9.6, 15.218], [9.856, 0.446, 13.677], [2.205, 5.911, 16.1], [0.856, 5.372, 18.088], [5.903, 9.458, 15.871], [6.178, 4.471, 17.838], [6.326, 3.167, 15.899], [6.101, 3.034, 19.545], [4.539, 2.428, 15.541], [4.867, 8.626, 18.648], [1.33, 4.306, 14.728], [2.797, 8.061, 13.838], [9.762, 0.883, 16.128], [1.634, 7.811, 15.714], [4.383, 9.718, 14.472], [6.597, 1.266, 12.482], [3.178, 8.712, 16.372]]}, "notes_on_the_results": {"known_limit": "Where our DFT code holds a lanthanide's 4f shell in the core, it uses pslibrary's PAW files with an added f projector. That projector was set by agreement with VASP, so a repeat in VASP isn't wholly independent. "}, "run_times": ["melt and quench of 2 cells with the learned potential PET-MAD, 64 runs (166 atoms): 2,020 to 5,031 s each on 4 vCPUs (AMD EPYC, Intel Xeon).", "r²SCAN relaxation in our DFT code, 128 runs (166 atoms): 117 to 952 s each on 16 vCPUs (AMD EPYC, Intel Xeon).", "HSE06 single point in our DFT code, 4 runs (166 atoms): 514 to 1,185 s each on 16 vCPUs (AMD EPYC, Intel Xeon)."]}